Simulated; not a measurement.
{"property": "hyperfine couplings of a paramagnetic defect, as ESR and ENDOR would see them", "host": "4H-SiC", "formula": "SiC", "defect": "F on a site of C", "symbol": "F_C", "charge": 0, "spin_S": "1/2", "lies_on": "the quasi-cubic site of C", "method": "Every coupling is calculated by DFT, and not measured, in the plane-wave PAW program VASP 6.6.1 (a patched build), with the tensors as in Szász, Hornos, Marsman and Gali (Phys. Rev. B 88, 075202). Each is under its method's name: the screened hybrid HSE06; DD-PBE0, an unscreened hybrid with a share of 1/ε∞ = 0.151 of exact exchange (with ε∞ from r²SCAN in our DFT code); the meta-GGA r²SCAN; or the GGA PBEsol. With less exact exchange a trapped carrier tends to spread further. The cell has 160 sites, on r²SCAN's lattice from our DFT code, with the Γ point alone, a cutoff of 400 eV and the PAW files C, F and Si_GW. The starting structure and the spin came from an earlier search over sites, shapes and spins, in r²SCAN and HSE06 in our DFT code. HSE06 relaxed it at that spin, aiming at forces under 0.05 eV/Å. Each method was then made self-consistent at that one structure and spin, from HSE06's orbitals. To show the one k-point's error, which is probably smaller in the hybrids, PBEsol was also run on a 2×2×2 Monkhorst–Pack mesh. The contact term includes VASP's perturbative term for the core's polarisation at C and F, which VASP finds with a GGA's potential in every method. It leaves out the frozen core's polarisation at Si. The calculation is scalar-relativistic, with no spin–orbit coupling, and so has no g shift and no orbital term. It has no vibrations either. Nuclear spins, moments and abundances are from EasySpin's table, after Stone (IAEA INDC(NDS)-0658 and 0650).", "lab_check": "For nuclei other than transition-metal guests' own, the method passed its check against 73 measured couplings of 45 centres: HSE06's median error in a coupling's size was 7%, with 65 within 30%. DD-PBE0's was 7%, r²SCAN's 10% and PBEsol's 19%. HSE06's median error in 16 measured quadrupole couplings' sizes was 8%, and 58 of 71 centres had the point group of their source's model. Signs weren't checked, and many of the measured values were read from abstracts or from others' tables. Another 8 measured centres have no finished calculation.", "known_error": "In tests in HSE06 on a few centres, the largest coupling of the atom with the most spin changed by up to 7% in a cell twice as large (5 centres, in SiC, AlN, Si₃N₄ and HfO₂), by up to 3% with a higher cutoff and finer grids (9 centres), and by under 1% when relaxed further (10). In the first two of those tests, weaker couplings changed by up to 11% and 6%. All of those were at the Γ point. For five more centres in smaller cells of InGaZnO₄, In₂O₃ and ZnO, three of them at a mean-value point, the higher cutoff and finer grids changed none by over 4%. In narrower gaps the spin reaches further, and the errors are larger: for Se⁺ in Si, in PBEsol, 512 sites on a mesh changed the nearest Si's coupling by about 20%, and a weaker one by over a factor of two. Each PAW file was tested on a few small radicals or free ions, against all-electron X2C in PySCF in the same functional, with the coupling's operator by our own code. Each isotope below has VASP's error in a for the worst test with s-like spin, and for the worst with pure p or d spin, whose a comes from polarisation alone, where there was such a test. Those errors are percentages of the all-electron HSE06 value, and a positive one lies on the side away from zero. With p or d spin, much of r²SCAN's and PBEsol's difference from HSE06 in a is this error in the core's treatment, so b and the atoms' spins compare the functionals more fairly. The field gradients weren't tested in that way. Quadrupole couplings of B, Zn, Ga, Ge and In may be somewhat off. Searching 61 defects again, with three times the random moves, found a lower state at 7 of their 183 stable charges (4%).", "definitions": "Couplings are for H = S·A·I, with the state's whole spin S, and include the sign of the isotope's magnetic moment. The isotropic part a is the contact term. The axial part b is half of the dipolar principal value of largest size, so an axial tensor has a + 2b along its axis and a − b across it. At g = 2, 28.0 MHz splits a line by 1 mT. Vzz is the electric field gradient's principal value of largest size, and η is |Vxx − Vyy|/|Vzz|. In the methods other than HSE06, b and Vzz are from the principal values whose axes lie nearest to HSE06's. An atom's spin is the net spin, in electrons, of all the space that is nearer to it than to any other atom, so a vacancy's is shared among its neighbours. The parts by angular momentum are those within its PAW sphere, which misses much of a diffuse orbital and can take in some of a neighbour's. Places are in Å from the defect's middle. They and the axes are in the Cartesian frame of the primitive cell below. A small v is a vacancy.", "structure_in_HSE06": {"in_words": "One F lies 0.82 Å from a 4-fold site of C, with 1 Si at 1.65 Å.", "atoms_as_element_x_y_z_spin": ["F 0.00 0.00 0.00 0.02", "Si 0.39 -0.21 -1.59 0.01", "Si -1.53 0.89 1.42 0.37", "Si 0.62 -1.95 1.37 0.01", "Si 2.02 0.45 1.37 0.01", "C -1.13 -1.16 -1.99 0.00", "C 0.45 1.57 -1.99 0.00"]}, "spin_on_all_atoms_by_element": {"HSE06": {"C": 0.27, "F": 0.02, "Si": 0.71}, "DD-PBE0": {"C": 0.28, "F": 0.02, "Si": 0.7}, "r²SCAN": {"C": 0.27, "F": 0.02, "Si": 0.71}, "PBEsol": {"C": 0.3, "F": 0.02, "Si": 0.68}, "PBEsol on the mesh": {"C": 0.3, "F": 0.02, "Si": 0.68}}, "isotopes": {"¹⁹F": {"I": "1/2", "γ/2π_MHz/T": 40.078, "natural_abundance_percent": 100.0, "tests_on_radicals": {"with s-like spin": {"all_electron_a_in_HSE06_MHz": 999, "VASP's_error_percent": {"HSE06": -1, "r²SCAN": 7, "PBEsol": 0}}, "with pure p spin": {"all_electron_a_in_HSE06_MHz": 153, "VASP's_error_percent": {"HSE06": 32, "r²SCAN": 205, "PBEsol": 59}}, "VASP's_error_in_b_in_HSE06_percent": 1}}, "²⁹Si": {"I": "1/2", "γ/2π_MHz/T": -8.465, "natural_abundance_percent": 4.6832, "tests_on_radicals": {"with s-like spin": {"all_electron_a_in_HSE06_MHz": -416, "VASP's_error_percent": {"HSE06": 1, "r²SCAN": -5, "PBEsol": 2}}, "with pure p spin": {"all_electron_a_in_HSE06_MHz": -145, "VASP's_error_percent": {"HSE06": 3, "r²SCAN": -15, "PBEsol": 8}}, "VASP's_error_in_b_in_HSE06_percent": -1}}, "¹³C": {"I": "1/2", "γ/2π_MHz/T": 10.708, "natural_abundance_percent": 1.07, "tests_on_radicals": {"with s-like spin": {"all_electron_a_in_HSE06_MHz": 288, "VASP's_error_percent": {"HSE06": 1, "r²SCAN": 9, "PBEsol": 5}}, "with pure p spin": {"all_electron_a_in_HSE06_MHz": 83.2, "VASP's_error_percent": {"HSE06": 5, "r²SCAN": 40, "PBEsol": 19}}, "VASP's_error_in_b_in_HSE06_percent": 3}}}, "about_the_shells": "No symmetry was imposed on the runs. The approximate point group has those of the crystal's operations that keep the nearby atoms within 0.07 Å (0.2 Å in a flexible network, if its bonds match), and the main spins and their couplings within 15%, in HSE06 or on a mesh if one was run. Spins and tensors are averaged over it, since the supercell and its k-point often have less symmetry than the defect. Where they split like nuclei by more than that, the group found is too low. A shell is the nuclei of one element that lie about as far from the defect's middle and whose principal values match within about 5% of the largest, by symmetry or by chance. Its values are their mean, and its place, neighbours and axis are those of one of them. Only the defect's own atoms, those with the most spin and the most strongly coupled are given, and none that lies nearly as close to the defect's image in the next cell. The values are for one frozen structure, whose spin can be gathered on fewer atoms than ESR finds. A real centre that hops or tunnels between like distortions shows their average, and one on another of the host's sites may differ.", "approximate_point_group": "Cs", "shells": [{"nucleus": "¹⁹F", "count": 1, "role": "the defect's own", "place_Å": "0.00 0.00 0.00", "from_the_nearest_atom_with_the_most_spin_Å": 2.27, "neighbours": "1 Si at 1.65 Å", "spin_on_each_atom": {"HSE06": 0.019, "DD-PBE0": 0.019, "r²SCAN": 0.018, "PBEsol": 0.018, "PBEsol on the mesh": 0.019}, "spin_in_its_sphere_in_HSE06": {"s": 0.002, "p": 0.006}, "isotropic_a_MHz": {"HSE06": 160, "DD-PBE0": 155, "r²SCAN": 161, "PBEsol": 133, "PBEsol on the mesh": 161}, "core's_part_of_a_in_HSE06_MHz": -7.21, "axial_b_MHz": {"HSE06": 15.9, "DD-PBE0": 15.6, "r²SCAN": 15.0, "PBEsol": 15.2, "PBEsol on the mesh": 13.4}, "principal_values_in_HSE06_MHz": [192, 145, 144], "axis_of_b_in_HSE06": "0.83 -0.48 -0.27"}, {"nucleus": "²⁹Si", "count": 1, "role": "the one with the most spin in HSE06", "place_Å": "-1.53 0.89 1.42", "neighbours": "3 C at 1.83 to 1.85 Å", "spin_on_each_atom": {"HSE06": 0.368, "DD-PBE0": 0.353, "r²SCAN": 0.368, "PBEsol": 0.302, "PBEsol on the mesh": 0.296}, "spin_in_its_sphere_in_HSE06": {"s": 0.015, "p": 0.16, "d": 0.01}, "isotropic_a_MHz": {"HSE06": -111, "DD-PBE0": -99.2, "r²SCAN": -143, "PBEsol": -80.2, "PBEsol on the mesh": -83.2}, "axial_b_MHz": {"HSE06": -54.1, "DD-PBE0": -52.4, "r²SCAN": -53.0, "PBEsol": -45.9, "PBEsol on the mesh": -44.9}, "principal_values_in_HSE06_MHz": [-219, -56.5, -56.4], "axis_of_b_in_HSE06": "0.81 -0.47 -0.34"}, {"nucleus": "²⁹Si", "count": 1, "place_Å": "0.47 -0.26 3.81", "from_the_nearest_atom_with_the_most_spin_Å": 3.33, "neighbours": "4 C at 1.87 to 1.89 Å", "spin_on_each_atom": {"HSE06": 0.02, "DD-PBE0": 0.019, "r²SCAN": 0.02, "PBEsol": 0.019, "PBEsol on the mesh": 0.017}, "spin_in_its_sphere_in_HSE06": {"s": 0.005, "p": 0.011}, "isotropic_a_MHz": {"HSE06": -41.4, "DD-PBE0": -40.1, "r²SCAN": -44.6, "PBEsol": -36.9, "PBEsol on the mesh": -33.5}, "axial_b_MHz": {"HSE06": -3.64, "DD-PBE0": -3.57, "r²SCAN": -3.65, "PBEsol": -3.38, "PBEsol on the mesh": -3.04}, "principal_values_in_HSE06_MHz": [-48.7, -37.8, -37.7], "axis_of_b_in_HSE06": "0.83 -0.48 0.28"}, {"nucleus": "¹³C", "count": 2, "place_Å": "-2.62 5.08 0.63", "from_the_nearest_atom_with_the_most_spin_Å": 4.4, "neighbours": "4 Si at 1.87 to 1.89 Å", "spin_on_each_atom": {"HSE06": 0.02, "DD-PBE0": 0.019, "r²SCAN": 0.02, "PBEsol": 0.019, "PBEsol on the mesh": 0.019}, "spin_in_its_sphere_in_HSE06": {"s": 0.004, "p": 0.01}, "isotropic_a_MHz": {"HSE06": 31.2, "DD-PBE0": 31.6, "r²SCAN": 32.3, "PBEsol": 33.0, "PBEsol on the mesh": 40.9}, "core's_part_of_a_in_HSE06_MHz": -1.24, "axial_b_MHz": {"HSE06": 1.83, "DD-PBE0": 1.81, "r²SCAN": 1.81, "PBEsol": 1.67, "PBEsol on the mesh": 1.44}, "principal_values_in_HSE06_MHz": [34.9, 29.4, 29.4], "axis_of_b_in_HSE06": "-0.10 0.96 -0.25"}, {"nucleus": "¹³C", "count": 2, "place_Å": "-1.09 2.47 0.59", "from_the_nearest_atom_with_the_most_spin_Å": 1.83, "neighbours": "4 Si at 1.83 to 1.89 Å", "spin_on_each_atom": {"HSE06": 0.031, "DD-PBE0": 0.031, "r²SCAN": 0.029, "PBEsol": 0.031, "PBEsol on the mesh": 0.031}, "spin_in_its_sphere_in_HSE06": {"s": 0.003, "p": 0.003}, "isotropic_a_MHz": {"HSE06": 21.3, "DD-PBE0": 21.2, "r²SCAN": 25.8, "PBEsol": 20.5, "PBEsol on the mesh": 17.7}, "core's_part_of_a_in_HSE06_MHz": -0.19, "axial_b_MHz": {"HSE06": 2.32, "DD-PBE0": 2.25, "r²SCAN": 2.35, "PBEsol": 2.03, "PBEsol on the mesh": 2.15}, "principal_values_in_HSE06_MHz": [25.9, 19.0, 18.8], "axis_of_b_in_HSE06": "0.90 0.08 -0.44"}, {"nucleus": "²⁹Si", "count": 2, "place_Å": "-2.61 5.08 3.78", "from_the_nearest_atom_with_the_most_spin_Å": 4.93, "neighbours": "4 C at 1.88 to 1.89 Å", "spin_on_each_atom": {"HSE06": 0.008, "DD-PBE0": 0.008, "r²SCAN": 0.009, "PBEsol": 0.008, "PBEsol on the mesh": 0.007}, "spin_in_its_sphere_in_HSE06": {"s": 0.003, "p": 0.003}, "isotropic_a_MHz": {"HSE06": -21.3, "DD-PBE0": -21.8, "r²SCAN": -23.6, "PBEsol": -24.0, "PBEsol on the mesh": -24.4}, "axial_b_MHz": {"HSE06": -1.21, "DD-PBE0": -1.18, "r²SCAN": -1.31, "PBEsol": -1.1, "PBEsol on the mesh": -0.82}, "principal_values_in_HSE06_MHz": [-23.7, -20.1, -20.0], "axis_of_b_in_HSE06": "0.06 0.94 0.33"}, {"nucleus": "²⁹Si", "count": 2, "place_Å": "-1.08 2.42 3.81", "from_the_nearest_atom_with_the_most_spin_Å": 2.87, "neighbours": "4 C at 1.88 to 1.89 Å", "spin_on_each_atom": {"HSE06": 0.008, "DD-PBE0": 0.008, "r²SCAN": 0.007, "PBEsol": 0.007, "PBEsol on the mesh": 0.009}, "spin_in_its_sphere_in_HSE06": {"s": 0.002, "p": 0.002}, "isotropic_a_MHz": {"HSE06": -19.6, "DD-PBE0": -18.9, "r²SCAN": -20.9, "PBEsol": -16.5, "PBEsol on the mesh": -19.3}, "axial_b_MHz": {"HSE06": -0.79, "DD-PBE0": -0.73, "r²SCAN": -0.74, "PBEsol": -0.57, "PBEsol on the mesh": -0.78}, "principal_values_in_HSE06_MHz": [-21.1, -19.0, -18.6], "axis_of_b_in_HSE06": "0.63 0.69 0.36"}, {"nucleus": "²⁹Si", "count": 2, "place_Å": "-2.64 3.30 1.27", "from_the_nearest_atom_with_the_most_spin_Å": 2.65, "neighbours": "4 C at 1.89 to 1.90 Å", "spin_on_each_atom": {"HSE06": 0.065, "DD-PBE0": 0.064, "r²SCAN": 0.064, "PBEsol": 0.059, "PBEsol on the mesh": 0.058}, "spin_in_its_sphere_in_HSE06": {"s": 0.002, "p": 0.003, "d": 0.017}, "isotropic_a_MHz": {"PBEsol": -14.1, "PBEsol on the mesh": -20.1}, "axial_b_MHz": {"HSE06": -1.67, "DD-PBE0": -1.73, "r²SCAN": -1.68, "PBEsol": -1.82, "PBEsol on the mesh": -1.8}, "principal_values_in_HSE06_MHz": [-15.0, -10.1, -9.92], "axis_of_b_in_HSE06": "0.26 0.86 -0.44"}], "agreement_between_methods": {"about": "Each is against HSE06. The overlap is 1 − Σ|s − s′|/Σ(|s| + |s′|) over all atoms, and is 1 where their spins are the same. The counts and the mean are over the shells above that have a principal value of 5 MHz or more in HSE06, and the mean is of the changes' sizes, in the principal value whose axis lies nearest to that of HSE06's largest.", "DD-PBE0": {"overlap_of_the_atoms'_spins": 0.98, "shells_with_the_same_sign_of_a": "8 of 8", "same_strongest_shell": true, "mean_change_in_the_largest_principal_value_percent": 3}, "r²SCAN": {"overlap_of_the_atoms'_spins": 0.98, "shells_with_the_same_sign_of_a": "8 of 8", "same_strongest_shell": true, "mean_change_in_the_largest_principal_value_percent": 9}, "PBEsol": {"overlap_of_the_atoms'_spins": 0.91, "shells_with_the_same_sign_of_a": "8 of 8", "same_strongest_shell": true, "mean_change_in_the_largest_principal_value_percent": 13}}, "host_crystal": {"space_group": "P6_3mc", "primitive_cell_Å": ["3.0779 0.0000 0.0000", "-1.5390 2.6655 0.0000", "0.0000 0.0000 10.0772"], "supercell_matrix": [[0, 4, 0], [2, -1, -1], [-5, -2, 0]], "nearest_image_Å": 12.3}, "run_times": ["a rough start in PBEsol or PBEsol+U, an HSE06 relaxation, and the couplings in HSE06 and then in the three other methods, and in PBEsol on a mesh, in VASP (160 atoms): 4,128 s on 16 vCPUs (AMD EPYC)."]}